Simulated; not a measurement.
{"formula": "PaHCl2", "space_group": "P6_3/mmc", "property": "plasma frequency and Fermi velocity", "method": {"name": "r²SCAN+rVV10", "program": "The DFT code and BoltzTraP2 26.3.1", "known_error": "In our tests on 28 metals, its plasma frequencies missed the measured ones by 13% in the median and were mostly too high, most of all in the magnets Fe and FeSn, at 1.7 and 2.6 times the measured."}, "notes": ["BoltzTraP2 interpolated the bands from 684 irreducible k-points. The sums over the Fermi surface are at 300 K, without spin–orbit coupling. The plasma frequency is Drude's, unscreened. All electrons are taken to have one mean free path λ, which isn't calculated. Correlations that make electrons heavier are left out.", "In reality an actinide's 5f bands are much changed by spin–orbit coupling and by correlation, which are left out, so these figures are only a rough guide wherever those bands reach the Fermi level.", "These are the figures of the magnetic order that is given, and can change much with that order.", "The remaining notes are on the crystal's structure and ground state.", "Few compounds of Pa have been made, so a missing competing phase is likelier than usual.", "A partly filled 5f shell has several states in r²SCAN, and a calculation can end in one that is up to 0.1 eV per atom above the lowest, with another gap and another ranking of the magnetic orders. In our tests, r²SCAN's volumes for metals with moments on uranium, plutonium or americium ran from 6% too small to 15% too large.", "The ground state's moments on protactinium are the spins alone, without the orbital moments that spin–orbit coupling brings. The real moments on protactinium, and their order, may be quite different, and in many such metals they vanish.", "DFT can miss strong correlation in the 5f bands of protactinium, so the real states at the Fermi level may be quite different.", "Without a U, r²SCAN+rVV10 can turn an insulating oxide or halide with moments into a metal.", "r²SCAN+rVV10 can give a metal moments that are too large, or that the real one lacks, and can choose the wrong order."], "caution": "Some of these results are doubtful; see the notes after them.", "structure": {"cell": {"a": 3.798, "c": 13.306}, "sites": [["Pa", "2b", 0, 0, 0.25], ["H", "2c", "1/3", "2/3", 0.25], ["Cl", "4f", "1/3", "2/3", 0.6088]], "relaxed_in": "r²SCAN+rVV10", "starting_structure": "a calculated one from the Alexandria database"}, "values": {"plasma_frequency_eV": 0.3, "rms_fermi_velocity_1e5_m_per_s": 1.53, "resistivity_times_mean_free_path_1e-16_ohm_m2": 928, "lowest_plasma_frequency_eV": 0.02, "highest_plasma_frequency_eV": 0.36, "resistivity_times_mean_free_path_along_best_axis_1e-16_ohm_m2": 621, "resistivity_times_mean_free_path_along_worst_axis_1e-16_ohm_m2": null, "spin_polarisation_of_current_percent": 100}, "ground_state": {"method": "r²SCAN+rVV10", "program": "dft", "energy_above_hull_meV_per_atom": 0, "magnetic_order": "ferromagnetic", "kind_of_order_is_decided_in_this_method": false}, "notes_on_the_results": {"notes": ["The plasma frequency is 0.36 eV in the ab plane and 0.02 along c, with a root mean square of 0.30.", "The resistivity times λ is 621 × 10⁻¹⁶ Ω m² in the ab plane and 88000 along c, with a harmonic mean of 928. A product of over 999 isn't given as a value, since it is only rough, and the k-mesh's noise can make it far too low.", "The mean plasma frequency is 0.30 eV for the majority spin and 0.00 eV for the minority spin, which add in squares. In these sums the two spins have 0.03 and 0.00 states per eV and atom. With one relaxation time, the current's spin polarisation is 100%, in favour of the majority spin.", "A plasma frequency under 0.2 eV may be mostly the k-mesh's noise.", "In this method it has few carriers, whose number rests on a slight overlap of the bands, so these figures are only rough.", "The remaining notes are on the crystal's structure and ground state.", "The magnetic order is undecided, since the lowest states are too close to rank with confidence."]}, "run_times": {"this_property": ["r²SCAN+rVV10 single point with band energies, 7 runs (8 atoms, 676 k-points, spin-polarised): from 8 s to 39 s (both of those: bands at 320 k-points) on 16 vCPUs, summing to 2.0 min.", "BoltzTraP2, band interpolation and Boltzmann transport, 4 runs (8 atoms, 8 bands): from 2 s (57 irreducible k-points) to 4 s (684 irreducible k-points) on 4 vCPUs (AMD EPYC), summing to 11 s.", "Together these used 33 vCPU-minutes."]}}